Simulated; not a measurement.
{"material": "V₂AlC on H-terminated diamond(111)", "family": "contacts to diamond", "design": {"semiconductor": "diamond", "face": "(111)", "contact": "V2AlC", "termination": "H"}, "name": "V₂AlC on H-terminated diamond(111)", "semiconductor": "diamond", "semiconductor_face": "(111)", "contact": "V2AlC", "contact_structure": "MAX phase", "contact_space_group": "P6_3/mmc", "spin": "none, so any magnetic order is left out", "terminating_element": "H", "segregated_element": null, "method": "Periodic cells of alternating semiconductor and contact, each with two interfaces and its own orientation of the contact, which takes the strain. The learned potential PET-MAD chose each cell's endings and arrangement. Our DFT code then relaxed all but the semiconductor's middle in r²SCAN (PAW, 480 eV). A barrier joins r²SCAN's Fermi level to the bulk's HSE06 band edges through the electrostatic potential in that middle, with spin–orbit coupling in the valence edge. It and the interface energy are means of the cell's two interfaces. The interface energy is against the bulk semiconductor and the strained contact, whose strain energy is the learned potential's, at the chemical potentials given, which are in the middle of any range that is left free, and against the pure element for any added atoms. That with no reservoir has each cell at the potentials that favour it least, of those that the two crystals allow. A relaxation has settled once its forces are under 0.12 eV/Å and the next step promises under 0.03 eV, or once they are under 0.35 eV/Å and two steps have gained under 0.03 eV.", "check_against_measurements": {"summary": "This method failed its comparison with measurements on such contacts. Against published hole barriers of 38 contacts on bare or terminated diamond, it was 0.62 eV off (root mean square), and 0.31 eV too high on average. The difference between two contacts or terminations was 0.66 eV off, which ties with the 0.67 eV of predicting none. Compounds and interface energies are unchecked. That comparison came before terminated faces were made to keep their order, and a rerun of most of those cases was no better. The calculated gap is 5.30 eV, against a measured 5.47 (as quoted by Baumann and Nemanich, Journal of Applied Physics 83, 2072, 1998). So these values are this method's, and aren't known to be a real contact's.", "properties": {}}, "notes": ["every interface is clean and at 0 K; the search lets the outer 3 to 4 Å of each crystal mix, which for a reactive metal can take up most or all of the contact, as that may be only 11 Å thick", "the search is short and can miss the lowest arrangement, and the barriers have no image lowering or band bending", "the k-mesh is shifted to leave out the zone's centre, so states at a band's very edge aren't sampled; a negative barrier means that the Fermi level lies in the band, and its size is rough", "VASP supplied the band edges' small steps from the k-mesh to the true extrema, and the spin–orbit shift", "each face has one terminating atom for each of its outer atoms, and the search favoured arrangements that keep that layer on it under the contact"], "electron_barrier_eV": 4.43, "hole_barrier_eV": 0.87, "hse06_band_gap_eV": 5.3, "interface_energy_J_per_m2": 1.19, "interface_energy_with_no_reservoir_J_per_m2": 2.57, "values_are": "means over the cells", "cells_without_a_result": 0, "barrier_standard_error_eV": 0.1, "barrier_standard_error_is": "from the 0.14 eV by which such a contact's cells usually scatter", "chemical_potentials_against_the_elements_eV": {"C": 0.0, "V": -0.62, "Al": -1.24}, "cells": [{"contact_face": "(0001)", "contact_strains_percent": [0.8, 0.8], "area_angstrom2": 22.0, "formula": "C89H8Al6V18", "electron_barrier_eV": 4.33, "hole_barrier_eV": 0.96, "interface_energy_J_per_m2": 1.12, "rough_electron_barriers_at_the_semiconductors_upper_and_lower_faces_from_the_field_in_its_middle_eV": [4.23, 4.44], "k_mesh": [6, 6, 1], "largest_force_eV_per_angstrom": 0.108, "relaxation_settled": true, "thickest_mixed_layer_angstrom": 0.0, "contact_atoms": 33, "contact_atoms_over_3.6_angstrom_from_the_semiconductors": 33, "structure_from_the_learned_potential": {"lattice_angstrom": [[5.035, 0.0, 0.0], [-2.518, 4.361, 0.0], [2.1, -2.188, 41.752]], "species": ["V", "V", "V", "C", "C", "C", "V", "V", "V", "H", "H", "H", "H", "C", "C", "C", "C", "C", "C", "C", "C", "C", "C", "C", "C", "C", "C", "C", "C", "C", "C", "C", "C", "C", "C", "C", "C", "C", "C", "C", "C", "C", "C", "C", "C", "C", "C", "C", "C", "C", "C", "C", "C", "C", "C", "C", "C", "C", "C", "C", "C", "C", "C", "C", "C", "C", "C", "C", "C", "C", "C", "C", "C", "C", "C", "C", "C", "C", "C", "C", "C", "C", "C", "C", "C", "C", "C", "C", "C", "C", "C", "C", "C", "H", "H", "H", "H", "V", "V", "V", "C", "C", "C", "V", "V", "V", "Al", "Al", "Al", "V", "V", "V", "C", "C", "C", "V", "V", "V", "Al", "Al", "Al"], "cartesian_positions_angstrom": [[2.945, 2.193, -14.482], [0.428, 3.644, -14.482], [0.43, 0.738, -14.482], [2.106, 3.645, -13.359], [-0.412, 2.192, -13.359], [2.104, 0.738, -13.359], [3.785, 0.739, -12.293], [1.267, 2.192, -12.279], [-1.25, 3.645, -12.279], [3.783, 0.741, -9.568], [-0.006, 2.912, -9.555], [1.267, 0.727, -9.554], [2.525, 2.911, -9.551], [3.78, 0.73, -8.45], [-0.0, 2.911, -8.447], [1.26, 0.729, -8.445], [2.52, 2.911, -8.442], [2.52, 1.456, -7.968], [0.003, 1.457, -7.969], [1.26, 3.636, -7.965], [-1.257, 3.637, -7.962], [2.521, 1.456, -6.419], [-1.254, 3.637, -6.413], [0.001, 1.457, -6.421], [1.26, 3.638, -6.417], [1.261, 2.182, -5.905], [0.004, 4.366, -5.901], [2.52, 4.365, -5.905], [3.78, 2.182, -5.905], [1.263, 2.185, -4.363], [0.002, 0.002, -4.363], [-1.256, 2.183, -4.363], [2.523, 0.003, -4.362], [1.263, 0.73, -3.854], [0.005, 2.911, -3.85], [3.78, 0.729, -3.849], [2.52, 2.911, -3.848], [1.259, 0.727, -2.313], [0.0, 2.907, -2.313], [3.777, 0.727, -2.313], [2.518, 2.907, -2.313], [2.518, 1.454, -1.799], [1.259, 3.634, -1.799], [0.0, 1.454, -1.799], [-1.259, 3.634, -1.799], [2.518, 1.454, -0.257], [1.259, 3.634, -0.257], [0.0, 1.454, -0.257], [-1.259, 3.634, -0.257], [-1.259, 2.18, 0.257], [-2.518, 4.361, 0.257], [1.259, 2.18, 0.257], [0.0, 4.361, 0.257], [-1.259, 2.18, 1.799], [-2.518, 4.361, 1.799], [1.259, 2.18, 1.799], [0.0, 4.361, 1.799], [0.0, 2.907, 2.313], [1.259, 0.727, 2.313], [2.518, 2.907, 2.313], [3.777, 0.727, 2.313], [-0.006, 2.906, 3.851], [1.254, 0.724, 3.85], [2.512, 2.905, 3.852], [3.774, 0.724, 3.852], [-0.003, 1.453, 4.364], [1.253, 3.632, 4.366], [-1.264, 3.632, 4.366], [2.514, 1.45, 4.366], [-0.009, 1.452, 5.904], [1.249, 3.634, 5.906], [-1.266, 3.632, 5.906], [2.509, 1.451, 5.906], [-1.267, 2.179, 6.417], [1.25, 2.179, 6.42], [-0.009, 4.359, 6.418], [2.511, 4.358, 6.418], [3.764, 2.18, 7.958], [1.248, 2.178, 7.961], [-0.01, 4.361, 7.958], [2.509, 4.358, 7.96], [-0.011, 2.907, 8.471], [3.768, 0.726, 8.473], [1.249, 0.726, 8.471], [2.505, 2.905, 8.471], [-0.013, 2.908, 10.023], [3.763, 0.729, 10.026], [1.247, 0.728, 10.022], [2.506, 2.91, 10.022], [1.248, 3.635, 10.497], [-1.272, 3.636, 10.495], [-0.011, 1.453, 10.5], [2.504, 1.457, 10.499], [1.251, 3.636, 11.609], [-1.26, 3.636, 11.606], [-0.011, 1.455, 11.611], [2.506, 1.457, 11.621], [0.014, 0.01, 14.169], [0.014, 2.916, 14.17], [2.53, 1.462, 14.19], [-0.826, 1.464, 15.249], [1.691, 2.918, 15.249], [1.69, 0.009, 15.249], [3.372, 0.008, 16.374], [-1.664, 2.919, 16.374], [0.851, 1.463, 16.374], [0.013, 0.01, 18.538], [2.531, 1.463, 18.537], [0.013, 2.917, 18.538], [-1.667, 2.916, 20.702], [3.368, 0.009, 20.703], [0.851, 1.462, 20.703], [1.69, 0.01, 21.819], [-0.828, 1.464, 21.819], [1.69, 2.918, 21.819], [0.013, 0.01, 22.937], [2.531, 1.464, 22.937], [0.013, 2.918, 22.937], [-1.666, 2.916, 25.099], [3.369, 0.009, 25.098], [0.852, 1.463, 25.098]]}, "structure_relaxed_in_r2scan": {"lattice_angstrom": [[5.035, 0.0, 0.0], [-2.518, 4.361, 0.0], [2.103, -2.183, 41.839]], "species": ["V", "V", "V", "C", "C", "C", "V", "V", "V", "H", "H", "H", "H", "C", "C", "C", "C", "C", "C", "C", "C", "C", "C", "C", "C", "C", "C", "C", "C", "C", "C", "C", "C", "C", "C", "C", "C", "C", "C", "C", "C", "C", "C", "C", "C", "C", "C", "C", "C", "C", "C", "C", "C", "C", "C", "C", "C", "C", "C", "C", "C", "C", "C", "C", "C", "C", "C", "C", "C", "C", "C", "C", "C", "C", "C", "C", "C", "C", "C", "C", "C", "C", "C", "C", "C", "C", "C", "C", "C", "C", "C", "C", "C", "H", "H", "H", "H", "V", "V", "V", "C", "C", "C", "V", "V", "V", "Al", "Al", "Al", "V", "V", "V", "C", "C", "C", "V", "V", "V", "Al", "Al", "Al"], "cartesian_positions_angstrom": [[2.945, 2.187, -14.557], [0.427, 3.641, -14.557], [0.426, 0.733, -14.557], [2.106, 3.642, -13.419], [-0.412, 2.187, -13.419], [2.107, 0.734, -13.42], [3.785, 0.735, -12.379], [1.268, 2.189, -12.384], [-1.25, 3.643, -12.385], [3.778, 0.728, -9.568], [0.002, 2.909, -9.564], [1.259, 0.728, -9.565], [2.519, 2.907, -9.563], [3.778, 0.727, -8.459], [0.002, 2.908, -8.456], [1.26, 0.728, -8.457], [2.518, 2.908, -8.455], [2.519, 1.454, -7.973], [0.001, 1.454, -7.974], [1.26, 3.636, -7.972], [-1.258, 3.635, -7.973], [2.519, 1.455, -6.422], [-1.258, 3.635, -6.423], [0.001, 1.455, -6.423], [1.26, 3.635, -6.42], [1.26, 2.181, -5.909], [0.0, 4.362, -5.91], [2.52, 4.362, -5.912], [3.778, 2.181, -5.911], [1.26, 2.181, -4.366], [0.001, 0.001, -4.369], [-1.258, 2.181, -4.368], [2.519, 0.001, -4.368], [1.26, 0.727, -3.854], [0.0, 2.908, -3.854], [3.778, 0.728, -3.855], [2.519, 2.908, -3.854], [1.259, 0.727, -2.313], [0.0, 2.907, -2.313], [3.777, 0.727, -2.313], [2.518, 2.907, -2.313], [2.518, 1.454, -1.799], [1.259, 3.634, -1.799], [0.0, 1.454, -1.799], [-1.259, 3.634, -1.799], [2.518, 1.454, -0.257], [1.259, 3.634, -0.257], [0.0, 1.454, -0.257], [-1.259, 3.634, -0.257], [-1.259, 2.18, 0.257], [-2.518, 4.361, 0.257], [1.259, 2.18, 0.257], [0.0, 4.361, 0.257], [-1.259, 2.18, 1.799], [-2.518, 4.361, 1.799], [1.259, 2.18, 1.799], [0.0, 4.361, 1.799], [0.0, 2.907, 2.313], [1.259, 0.727, 2.313], [2.518, 2.907, 2.313], [3.777, 0.727, 2.313], [0.001, 2.907, 3.853], [1.259, 0.727, 3.854], [2.518, 2.908, 3.854], [3.778, 0.726, 3.854], [0.0, 1.454, 4.368], [1.259, 3.634, 4.368], [-1.258, 3.634, 4.367], [2.519, 1.454, 4.366], [0.001, 1.453, 5.91], [1.26, 3.635, 5.91], [-1.26, 3.636, 5.909], [2.517, 1.454, 5.908], [-1.259, 2.181, 6.419], [1.259, 2.181, 6.422], [0.0, 4.362, 6.421], [2.518, 4.362, 6.425], [3.778, 2.181, 7.962], [1.259, 2.181, 7.965], [0.001, 4.361, 7.964], [2.518, 4.362, 7.968], [-0.001, 2.908, 8.476], [3.776, 0.729, 8.476], [1.261, 0.727, 8.475], [2.519, 2.906, 8.475], [0.001, 2.908, 10.027], [3.778, 0.726, 10.028], [1.258, 0.727, 10.027], [2.517, 2.909, 10.027], [1.259, 3.634, 10.512], [-1.258, 3.634, 10.508], [0.0, 1.454, 10.51], [2.518, 1.454, 10.507], [1.258, 3.636, 11.622], [-1.258, 3.632, 11.618], [0.002, 1.455, 11.62], [2.518, 1.454, 11.619], [0.016, 0.009, 14.275], [0.016, 2.917, 14.275], [2.535, 1.463, 14.265], [-0.823, 1.464, 15.309], [1.696, 2.917, 15.31], [1.696, 0.012, 15.309], [3.374, 0.013, 16.445], [-1.661, 2.919, 16.445], [0.858, 1.466, 16.445], [0.015, 0.007, 18.607], [2.532, 1.461, 18.607], [0.015, 2.915, 18.607], [-1.666, 2.912, 20.752], [3.37, 0.004, 20.752], [0.852, 1.458, 20.752], [1.693, 0.008, 21.862], [-0.824, 1.462, 21.862], [1.693, 2.915, 21.862], [0.017, 0.011, 22.971], [2.534, 1.465, 22.971], [0.017, 2.918, 22.971], [-1.663, 2.916, 25.118], [3.372, 0.008, 25.118], [0.854, 1.462, 25.117]]}}, {"contact_face": "(0001)", "contact_strains_percent": [-1.0, -1.0], "area_angstrom2": 49.4, "formula": "C226H18Al21V56", "electron_barrier_eV": 4.53, "hole_barrier_eV": 0.77, "interface_energy_J_per_m2": 1.27, "k_mesh": [4, 4, 1], "largest_force_eV_per_angstrom": 0.293, "relaxation_settled": true, "thickest_mixed_layer_angstrom": 0.0, "contact_atoms": 105, "contact_atoms_over_3.6_angstrom_from_the_semiconductors": 105, "structure_from_the_learned_potential": {"lattice_angstrom": [[7.553, 0.0, 0.0], [-3.777, 6.541, 0.0], [1.667, -2.345, 51.034]], "species": ["V", "V", "V", "V", "V", "V", "V", "C", "C", "C", "C", "C", "C", "C", "V", "V", "V", "V", "V", "V", "V", "H", "H", "H", "H", "H", "H", "H", "H", "H", "C", "C", "C", "C", "C", "C", "C", "C", "C", "C", "C", "C", "C", "C", "C", "C", "C", "C", "C", "C", "C", "C", "C", "C", "C", "C", "C", "C", "C", "C", "C", "C", "C", "C", "C", "C", "C", "C", "C", "C", "C", "C", "C", "C", "C", "C", "C", "C", "C", "C", "C", "C", "C", "C", "C", "C", "C", "C", "C", "C", "C", "C", "C", "C", "C", "C", "C", "C", "C", "C", "C", "C", "C", "C", "C", "C", "C", "C", "C", "C", "C", "C", "C", "C", "C", "C", "C", "C", "C", "C", "C", "C", "C", "C", "C", "C", "C", "C", "C", "C", "C", "C", "C", "C", "C", "C", "C", "C", "C", "C", "C", "C", "C", "C", "C", "C", "C", "C", "C", "C", "C", "C", "C", "C", "C", "C", "C", "C", "C", "C", "C", "C", "C", "C", "C", "C", "C", "C", "C", "C", "C", "C", "C", "C", "C", "C", "C", "C", "C", "C", "C", "C", "C", "C", "C", "C", "C", "C", "C", "C", "C", "C", "C", "C", "C", "C", "C", "C", "C", "C", "C", "C", "C", "C", "C", "C", "C", "C", "C", "C", "C", "C", "C", "C", "C", "C", "C", "C", "C", "C", "C", "C", "C", "C", "C", "C", "C", "C", "H", "H", "H", "H", "H", "H", "H", "H", "H", "V", "V", "V", "V", "V", "V", "V", "C", "C", "C", "C", "C", "C", "C", "V", "V", "V", "V", "V", "V", "V", "Al", "Al", "Al", "Al", "Al", "Al", "Al", "V", "V", "V", "V", "V", "V", "V", "C", "C", "C", "C", "C", "C", "C", "V", "V", "V", "V", "V", "V", "V", "Al", "Al", "Al", "Al", "Al", "Al", "Al", "V", "V", "V", "V", "V", "V", "V", "C", "C", "C", "C", "C", "C", "C", "V", "V", "V", "V", "V", "V", "V", "Al", "Al", "Al", "Al", "Al", "Al", "Al"], "cartesian_positions_angstrom": [[3.7, 1.316, -16.741], [-0.617, 5.053, -16.74], [2.082, 5.987, -16.74], [1.001, 0.382, -16.74], [4.237, 4.119, -16.74], [1.541, 3.186, -16.739], [-1.156, 2.251, -16.741], [0.463, 6.299, -15.597], [-2.237, 5.365, -15.597], [2.081, 1.629, -15.597], [2.62, 4.432, -15.592], [4.779, 2.562, -15.596], [-0.078, 3.497, -15.596], [6.937, 0.694, -15.596], [2.621, 0.07, -14.498], [5.318, 1.002, -14.494], [-1.696, 3.809, -14.491], [0.465, 1.94, -14.492], [3.162, 2.872, -14.492], [1.001, 4.743, -14.49], [3.7, 5.678, -14.491], [2.517, 0.004, -11.62], [3.771, 2.185, -11.604], [-2.512, 4.365, -11.607], [0.011, 4.364, -11.605], [5.048, 0.001, -11.604], [-1.26, 2.192, -11.606], [1.253, 2.18, -11.604], [-0.0, -0.004, -11.608], [2.522, 4.363, -11.61], [2.517, -0.001, -10.508], [3.775, 2.181, -10.498], [-2.518, 4.36, -10.501], [-1.258, 2.183, -10.502], [0.003, 4.361, -10.5], [5.04, 0.001, -10.498], [1.259, 2.18, -10.498], [-3.776, 6.54, -10.502], [2.519, 4.362, -10.504], [3.777, 0.725, -10.02], [1.259, 0.726, -10.02], [5.036, 2.907, -10.017], [-1.259, 5.085, -10.02], [0.0, 2.907, -10.018], [6.297, 0.73, -10.019], [2.518, 2.909, -10.016], [3.776, 5.088, -10.018], [1.261, 5.087, -10.019], [3.776, 0.726, -8.47], [5.035, 2.907, -8.469], [-1.255, 5.092, -8.471], [1.255, 0.726, -8.47], [-0.001, 2.91, -8.47], [2.517, 2.907, -8.469], [6.296, 0.727, -8.471], [3.778, 5.084, -8.47], [1.264, 5.088, -8.47], [1.258, 3.634, -7.955], [-1.26, 3.637, -7.959], [-2.518, 5.813, -7.959], [0.006, 5.814, -7.958], [-0.001, 1.456, -7.957], [5.036, 1.452, -7.958], [2.516, 1.451, -7.96], [3.776, 3.633, -7.957], [2.522, 5.814, -7.957], [1.255, 3.633, -6.414], [-1.26, 3.636, -6.418], [-0.002, 1.453, -6.416], [-0.0, 5.818, -6.418], [-2.518, 5.814, -6.417], [5.035, 1.458, -6.417], [3.777, 3.633, -6.418], [2.517, 5.814, -6.415], [2.514, 1.454, -6.415], [0.0, 0.0, -5.905], [2.517, 4.359, -5.906], [3.774, 2.18, -5.905], [-2.519, 4.36, -5.904], [-1.259, 6.54, -5.907], [-1.258, 2.183, -5.905], [1.254, 2.179, -5.901], [5.035, 0.003, -5.904], [-0.002, 4.365, -5.904], [-0.001, 0.002, -4.367], [2.52, 4.361, -4.365], [3.778, 2.181, -4.366], [2.516, 0.002, -4.37], [-2.515, 4.363, -4.366], [1.26, 2.181, -4.364], [-1.258, 2.182, -4.367], [5.034, 0.0, -4.364], [0.001, 4.362, -4.364], [5.036, 2.908, -3.852], [3.778, 5.09, -3.855], [6.293, 0.727, -3.854], [0.001, 2.908, -3.854], [-1.257, 5.091, -3.854], [1.259, 0.728, -3.856], [2.519, 2.907, -3.854], [1.261, 5.088, -3.853], [3.775, 0.727, -3.854], [5.036, 2.907, -2.313], [3.777, 5.088, -2.313], [6.294, 0.727, -2.313], [0.0, 2.907, -2.313], [-1.259, 5.088, -2.313], [1.259, 0.727, -2.313], [2.518, 2.907, -2.313], [1.259, 5.088, -2.313], [3.777, 0.727, -2.313], [-1.259, 3.634, -1.799], [-2.518, 5.814, -1.799], [0.0, 1.454, -1.799], [1.259, 3.634, -1.799], [0.0, 5.814, -1.799], [2.518, 1.454, -1.799], [3.777, 3.634, -1.799], [2.518, 5.814, -1.799], [5.036, 1.454, -1.799], [-1.259, 3.634, -0.257], [-2.518, 5.814, -0.257], [0.0, 1.454, -0.257], [1.259, 3.634, -0.257], [0.0, 5.814, -0.257], [2.518, 1.454, -0.257], [3.777, 3.634, -0.257], [2.518, 5.814, -0.257], [5.036, 1.454, -0.257], [0.0, 4.361, 0.257], [-1.259, 6.541, 0.257], [1.259, 2.18, 0.257], [2.518, 4.361, 0.257], [1.259, 6.541, 0.257], [3.777, 2.18, 0.257], [5.036, 4.361, 0.257], [0.0, 0.0, 0.257], [-1.259, 2.18, 0.257], [0.0, 4.361, 1.799], [-1.259, 6.541, 1.799], [1.259, 2.18, 1.799], [2.518, 4.361, 1.799], [1.259, 6.541, 1.799], [3.777, 2.18, 1.799], [5.036, 4.361, 1.799], [0.0, 0.0, 1.799], [-1.259, 2.18, 1.799], [1.259, 5.088, 2.313], [3.777, 0.727, 2.313], [2.518, 2.907, 2.313], [3.777, 5.088, 2.313], [6.294, 0.727, 2.313], [5.036, 2.907, 2.313], [-1.259, 5.088, 2.313], [1.259, 0.727, 2.313], [0.0, 2.907, 2.313], [1.26, 5.09, 3.851], [3.777, 0.73, 3.852], [2.519, 2.909, 3.854], [3.775, 5.09, 3.851], [6.293, 0.729, 3.86], [5.034, 2.911, 3.857], [-1.259, 5.091, 3.849], [1.26, 0.73, 3.852], [0.002, 2.91, 3.858], [5.034, 1.457, 4.368], [3.776, 3.638, 4.367], [-1.259, 3.638, 4.367], [2.518, 1.457, 4.366], [-2.518, 5.817, 4.368], [2.518, 5.817, 4.37], [1.261, 3.636, 4.366], [0.0, 5.817, 4.368], [0.001, 1.455, 4.367], [5.033, 1.456, 5.907], [-2.519, 5.817, 5.904], [-1.26, 3.637, 5.907], [3.771, 3.639, 5.908], [2.518, 1.461, 5.903], [-0.007, 5.817, 5.904], [2.517, 5.819, 5.908], [0.002, 1.456, 5.904], [1.259, 3.642, 5.909], [1.254, 6.543, 6.417], [6.297, 2.18, 6.417], [3.777, 2.185, 6.421], [5.034, 4.363, 6.421], [1.257, 2.184, 6.417], [2.517, 4.369, 6.423], [-0.001, 0.006, 6.418], [-1.262, 6.548, 6.419], [-0.003, 4.367, 6.42], [2.516, 4.358, 7.96], [3.773, 2.179, 7.962], [3.776, 6.541, 7.962], [5.029, 4.357, 7.961], [-1.259, 6.539, 7.959], [-0.001, 4.357, 7.959], [1.258, 6.538, 7.962], [1.256, 2.178, 7.962], [-1.262, 2.181, 7.964], [2.515, 2.907, 8.472], [3.772, 5.088, 8.474], [3.775, 0.725, 8.476], [-0.002, 2.906, 8.474], [-1.262, 5.083, 8.477], [1.258, 5.082, 8.476], [6.294, 0.726, 8.472], [1.259, 0.724, 8.479], [5.032, 2.905, 8.473], [-1.258, 5.091, 10.027], [3.775, 0.727, 10.023], [3.779, 5.089, 10.022], [-0.003, 2.91, 10.024], [2.515, 2.912, 10.023], [1.254, 5.09, 10.023], [5.033, 2.909, 10.022], [1.258, 0.73, 10.03], [6.294, 0.73, 10.025], [2.518, 1.461, 10.505], [3.774, 3.635, 10.504], [-2.517, 5.816, 10.507], [-0.0, 5.818, 10.505], [2.517, 5.815, 10.501], [5.033, 1.455, 10.506], [1.256, 3.636, 10.507], [-1.264, 3.634, 10.502], [-0.002, 1.458, 10.513], [3.764, 3.625, 11.61], [-2.513, 5.816, 11.615], [2.52, 1.476, 11.613], [-0.005, 5.819, 11.611], [1.252, 3.643, 11.614], [2.522, 5.814, 11.609], [5.032, 1.463, 11.614], [-1.27, 3.63, 11.61], [-0.01, 1.46, 11.627], [0.515, 4.269, 14.406], [-1.645, 6.139, 14.407], [4.831, 0.534, 14.406], [2.671, 2.399, 14.408], [3.211, 5.206, 14.408], [5.372, 3.336, 14.407], [-0.024, 1.467, 14.415], [-0.026, 5.83, 15.509], [2.132, 3.96, 15.51], [-2.724, 4.895, 15.51], [6.447, 0.222, 15.511], [4.291, 2.092, 15.51], [-0.564, 3.028, 15.512], [1.594, 1.156, 15.512], [1.593, 5.518, 16.655], [-1.104, 4.585, 16.655], [3.214, 0.846, 16.656], [5.91, 1.781, 16.656], [-3.262, 6.452, 16.656], [1.056, 2.715, 16.656], [3.752, 3.649, 16.656], [3.212, 5.206, 18.837], [-1.644, 6.14, 18.837], [-0.025, 1.468, 18.838], [5.37, 3.337, 18.837], [4.831, 0.533, 18.837], [2.673, 2.402, 18.837], [0.514, 4.272, 18.838], [3.751, 3.648, 21.018], [-1.105, 4.582, 21.018], [-3.263, 6.451, 21.018], [5.909, 1.779, 21.018], [1.593, 5.516, 21.018], [3.211, 0.844, 21.018], [1.053, 2.713, 21.018], [-2.723, 4.894, 22.155], [-0.025, 5.828, 22.155], [1.593, 1.156, 22.155], [-0.565, 3.025, 22.155], [6.449, 0.222, 22.155], [4.291, 2.091, 22.155], [2.133, 3.96, 22.155], [3.213, 5.206, 23.296], [-1.643, 6.14, 23.296], [-0.024, 1.468, 23.296], [5.371, 3.337, 23.296], [4.832, 0.533, 23.296], [2.674, 2.402, 23.296], [0.515, 4.271, 23.296], [3.75, 3.649, 25.473], [-1.105, 4.583, 25.473], [-3.263, 6.452, 25.473], [5.909, 1.78, 25.473], [1.592, 5.518, 25.473], [3.211, 0.845, 25.473], [1.053, 2.714, 25.473], [3.21, 5.201, 27.654], [-1.646, 6.135, 27.654], [-0.027, 1.463, 27.654], [5.368, 3.332, 27.654], [4.828, 0.529, 27.654], [2.67, 2.398, 27.654], [0.512, 4.266, 27.654], [-2.726, 4.891, 28.792], [-0.028, 5.826, 28.792], [1.59, 1.153, 28.792], [-0.568, 3.022, 28.792], [6.446, 0.219, 28.792], [4.288, 2.088, 28.792], [2.13, 3.957, 28.792], [3.75, 3.645, 29.932], [-1.106, 4.58, 29.932], [-3.264, 6.448, 29.932], [5.908, 1.776, 29.932], [1.592, 5.514, 29.932], [3.21, 0.842, 29.932], [1.052, 2.71, 29.932], [3.21, 5.201, 32.109], [-1.646, 6.137, 32.109], [-0.028, 1.464, 32.109], [5.367, 3.333, 32.108], [4.828, 0.529, 32.108], [2.669, 2.398, 32.108], [0.511, 4.267, 32.108]]}, "structure_relaxed_in_r2scan": {"lattice_angstrom": [[7.553, 0.0, 0.0], [-3.777, 6.541, 0.0], [1.662, -2.343, 50.984]], "species": ["V", "V", "V", "V", "V", "V", "V", "C", "C", "C", "C", "C", "C", "C", "V", "V", "V", "V", "V", "V", "V", "H", "H", "H", "H", "H", "H", "H", "H", "H", "C", "C", "C", "C", "C", "C", "C", "C", "C", "C", "C", "C", "C", "C", "C", "C", "C", "C", "C", "C", "C", "C", "C", "C", "C", "C", "C", "C", "C", "C", "C", "C", "C", "C", "C", "C", "C", "C", "C", "C", "C", "C", "C", "C", "C", "C", "C", "C", "C", "C", "C", "C", "C", "C", "C", "C", "C", "C", "C", "C", "C", "C", "C", "C", "C", "C", "C", "C", "C", "C", "C", "C", "C", "C", "C", "C", "C", "C", "C", "C", "C", "C", "C", "C", "C", "C", "C", "C", "C", "C", "C", "C", "C", "C", "C", "C", "C", "C", "C", "C", "C", "C", "C", "C", "C", "C", "C", "C", "C", "C", "C", "C", "C", "C", "C", "C", "C", "C", "C", "C", "C", "C", "C", "C", "C", "C", "C", "C", "C", "C", "C", "C", "C", "C", "C", "C", "C", "C", "C", "C", "C", "C", "C", "C", "C", "C", "C", "C", "C", "C", "C", "C", "C", "C", "C", "C", "C", "C", "C", "C", "C", "C", "C", "C", "C", "C", "C", "C", "C", "C", "C", "C", "C", "C", "C", "C", "C", "C", "C", "C", "C", "C", "C", "C", "C", "C", "C", "C", "C", "C", "C", "C", "C", "C", "C", "C", "C", "C", "H", "H", "H", "H", "H", "H", "H", "H", "H", "V", "V", "V", "V", "V", "V", "V", "C", "C", "C", "C", "C", "C", "C", "V", "V", "V", "V", "V", "V", "V", "Al", "Al", "Al", "Al", "Al", "Al", "Al", "V", "V", "V", "V", "V", "V", "V", "C", "C", "C", "C", "C", "C", "C", "V", "V", "V", "V", "V", "V", "V", "Al", "Al", "Al", "Al", "Al", "Al", "Al", "V", "V", "V", "V", "V", "V", "V", "C", "C", "C", "C", "C", "C", "C", "V", "V", "V", "V", "V", "V", "V", "Al", "Al", "Al", "Al", "Al", "Al", "Al"], "cartesian_positions_angstrom": [[3.696, 1.316, -16.742], [-0.62, 5.054, -16.742], [2.078, 5.989, -16.741], [0.998, 0.382, -16.742], [4.235, 4.12, -16.742], [1.538, 3.186, -16.742], [-1.159, 2.251, -16.742], [0.465, 6.302, -15.587], [-2.232, 5.367, -15.588], [2.084, 1.629, -15.587], [2.624, 4.433, -15.586], [4.782, 2.564, -15.588], [-0.074, 3.498, -15.588], [6.94, 0.695, -15.588], [2.625, 0.076, -14.516], [5.323, 1.011, -14.518], [-1.691, 3.815, -14.518], [0.468, 1.946, -14.517], [3.167, 2.879, -14.517], [1.006, 4.749, -14.518], [3.705, 5.685, -14.517], [2.519, -0.002, -11.627], [3.779, 2.182, -11.626], [-2.517, 4.36, -11.625], [0.001, 4.358, -11.625], [5.042, -0.001, -11.626], [-1.259, 2.18, -11.623], [1.261, 2.186, -11.623], [-0.002, 0.001, -11.624], [2.522, 4.36, -11.623], [2.518, -0.001, -10.519], [3.779, 2.182, -10.519], [-2.518, 4.36, -10.518], [-1.259, 2.179, -10.516], [0.003, 4.358, -10.518], [5.04, -0.0, -10.519], [1.259, 2.182, -10.516], [-3.778, 6.539, -10.517], [2.519, 4.361, -10.518], [3.778, 0.726, -10.035], [1.259, 0.726, -10.034], [5.038, 2.906, -10.033], [-1.257, 5.086, -10.035], [-0.002, 2.905, -10.034], [6.296, 0.728, -10.034], [2.52, 2.907, -10.035], [3.778, 5.087, -10.032], [1.258, 5.087, -10.033], [3.778, 0.724, -8.482], [5.036, 2.907, -8.48], [-1.258, 5.086, -8.482], [1.26, 0.726, -8.482], [0.002, 2.906, -8.482], [2.52, 2.906, -8.484], [6.297, 0.724, -8.483], [3.778, 5.087, -8.481], [1.258, 5.088, -8.483], [1.262, 3.634, -7.97], [-1.258, 3.632, -7.97], [-2.517, 5.814, -7.97], [-0.001, 5.813, -7.968], [0.001, 1.453, -7.968], [5.037, 1.452, -7.97], [2.52, 1.454, -7.969], [3.776, 3.634, -7.969], [2.518, 5.812, -7.966], [1.26, 3.635, -6.428], [-1.257, 3.634, -6.426], [0.003, 1.452, -6.426], [0.004, 5.813, -6.426], [-2.517, 5.814, -6.428], [5.037, 1.454, -6.426], [3.777, 3.634, -6.427], [2.517, 5.813, -6.424], [2.517, 1.454, -6.427], [0.001, -0.002, -5.911], [2.519, 4.359, -5.911], [3.776, 2.18, -5.914], [-2.517, 4.361, -5.914], [-1.257, 6.541, -5.913], [-1.256, 2.179, -5.915], [1.26, 2.182, -5.912], [5.036, 0.002, -5.913], [0.001, 4.36, -5.912], [0.001, 0.001, -4.368], [2.521, 4.362, -4.369], [3.779, 2.181, -4.37], [2.519, 0.0, -4.368], [-2.518, 4.362, -4.369], [1.261, 2.18, -4.368], [-1.26, 2.18, -4.371], [5.034, -0.001, -4.372], [0.001, 4.362, -4.37], [5.037, 2.908, -3.855], [3.778, 5.09, -3.852], [6.293, 0.727, -3.855], [-0.0, 2.907, -3.855], [-1.258, 5.088, -3.854], [1.26, 0.726, -3.851], [2.52, 2.908, -3.854], [1.262, 5.087, -3.852], [3.777, 0.728, -3.854], [5.036, 2.907, -2.313], [3.777, 5.088, -2.313], [6.294, 0.727, -2.313], [0.0, 2.907, -2.313], [-1.259, 5.088, -2.313], [1.259, 0.727, -2.313], [2.518, 2.907, -2.313], [1.259, 5.088, -2.313], [3.777, 0.727, -2.313], [-1.259, 3.634, -1.799], [-2.518, 5.814, -1.799], [0.0, 1.454, -1.799], [1.259, 3.634, -1.799], [0.0, 5.814, -1.799], [2.518, 1.454, -1.799], [3.777, 3.634, -1.799], [2.518, 5.814, -1.799], [5.036, 1.454, -1.799], [-1.259, 3.634, -0.257], [-2.518, 5.814, -0.257], [0.0, 1.454, -0.257], [1.259, 3.634, -0.257], [0.0, 5.814, -0.257], [2.518, 1.454, -0.257], [3.777, 3.634, -0.257], [2.518, 5.814, -0.257], [5.036, 1.454, -0.257], [0.0, 4.361, 0.257], [-1.259, 6.541, 0.257], [1.259, 2.18, 0.257], [2.518, 4.361, 0.257], [1.259, 6.541, 0.257], [3.777, 2.18, 0.257], [5.036, 4.361, 0.257], [0.0, 0.0, 0.257], [-1.259, 2.18, 0.257], [0.0, 4.361, 1.799], [-1.259, 6.541, 1.799], [1.259, 2.18, 1.799], [2.518, 4.361, 1.799], [1.259, 6.541, 1.799], [3.777, 2.18, 1.799], [5.036, 4.361, 1.799], [0.0, 0.0, 1.799], [-1.259, 2.18, 1.799], [1.259, 5.088, 2.313], [3.777, 0.727, 2.313], [2.518, 2.907, 2.313], [3.777, 5.088, 2.313], [6.294, 0.727, 2.313], [5.036, 2.907, 2.313], [-1.259, 5.088, 2.313], [1.259, 0.727, 2.313], [0.0, 2.907, 2.313], [1.262, 5.088, 3.86], [3.777, 0.726, 3.856], [2.519, 2.906, 3.849], [3.778, 5.087, 3.858], [6.294, 0.726, 3.848], [5.037, 2.909, 3.852], [-1.258, 5.092, 3.856], [1.259, 0.73, 3.856], [0.0, 2.907, 3.853], [5.037, 1.454, 4.369], [3.775, 3.632, 4.367], [-1.258, 3.639, 4.368], [2.519, 1.456, 4.368], [-2.516, 5.817, 4.37], [2.52, 5.818, 4.37], [1.262, 3.632, 4.369], [0.001, 5.815, 4.368], [-0.004, 1.453, 4.366], [5.038, 1.452, 5.912], [-2.516, 5.814, 5.915], [-1.258, 3.631, 5.911], [3.777, 3.631, 5.907], [2.518, 1.45, 5.912], [-0.002, 5.811, 5.912], [2.518, 5.814, 5.912], [-0.002, 1.45, 5.91], [1.259, 3.634, 5.909], [1.256, 6.537, 6.424], [6.294, 2.181, 6.425], [3.776, 2.18, 6.425], [5.034, 4.358, 6.422], [1.259, 2.181, 6.424], [2.518, 4.358, 6.424], [0.002, -0.005, 6.424], [-1.258, 6.54, 6.422], [0.001, 4.357, 6.422], [2.518, 4.356, 7.967], [3.774, 2.174, 7.966], [3.774, 6.535, 7.965], [5.033, 4.356, 7.968], [-1.259, 6.537, 7.966], [-0.001, 4.354, 7.966], [1.258, 6.536, 7.967], [1.258, 2.174, 7.968], [-1.258, 2.175, 7.964], [2.516, 2.901, 8.48], [3.774, 5.084, 8.482], [3.776, 0.723, 8.48], [-0.002, 2.901, 8.482], [-1.26, 5.082, 8.476], [1.258, 5.082, 8.477], [6.293, 0.723, 8.479], [1.256, 0.72, 8.476], [5.034, 2.9, 8.476], [-1.259, 5.086, 10.03], [3.774, 0.723, 10.032], [3.774, 5.085, 10.033], [-0.002, 2.907, 10.034], [2.517, 2.905, 10.03], [1.254, 5.086, 10.029], [5.033, 2.905, 10.027], [1.258, 0.724, 10.03], [6.291, 0.722, 10.032], [2.518, 1.454, 10.514], [3.776, 3.629, 10.517], [-2.517, 5.809, 10.514], [-0.003, 5.812, 10.51], [2.514, 5.808, 10.518], [5.029, 1.454, 10.515], [1.26, 3.633, 10.511], [-1.265, 3.633, 10.51], [-0.002, 1.453, 10.522], [3.775, 3.63, 11.624], [-2.512, 5.807, 11.621], [2.522, 1.448, 11.621], [-0.014, 5.812, 11.618], [1.257, 3.638, 11.618], [2.516, 5.805, 11.625], [5.022, 1.458, 11.622], [-1.265, 3.641, 11.617], [-0.0, 1.453, 11.631], [0.515, 4.275, 14.468], [-1.645, 6.145, 14.468], [4.832, 0.54, 14.468], [2.673, 2.406, 14.468], [3.211, 5.211, 14.468], [5.371, 3.342, 14.468], [-0.024, 1.472, 14.467], [-0.027, 5.828, 15.537], [2.131, 3.959, 15.539], [-2.725, 4.894, 15.539], [6.447, 0.222, 15.54], [4.289, 2.09, 15.54], [-0.567, 3.025, 15.54], [1.591, 1.156, 15.54], [1.584, 5.515, 16.693], [-1.113, 4.58, 16.693], [3.203, 0.842, 16.693], [5.9, 1.777, 16.693], [-3.271, 6.449, 16.693], [1.045, 2.711, 16.693], [3.742, 3.646, 16.693], [3.212, 5.203, 18.87], [-1.643, 6.137, 18.87], [-0.024, 1.465, 18.87], [5.371, 3.334, 18.87], [4.831, 0.53, 18.87], [2.673, 2.399, 18.87], [0.515, 4.268, 18.87], [3.745, 3.65, 21.031], [-1.11, 4.585, 21.031], [-3.268, 6.454, 21.031], [5.903, 1.781, 21.031], [1.587, 5.519, 21.031], [3.206, 0.847, 21.031], [1.048, 2.716, 21.031], [-2.72, 4.892, 22.167], [-0.023, 5.826, 22.167], [1.596, 1.154, 22.167], [-0.562, 3.022, 22.167], [6.451, 0.219, 22.167], [4.293, 2.088, 22.167], [2.135, 3.957, 22.167], [3.223, 5.198, 23.301], [-1.633, 6.132, 23.301], [-0.014, 1.46, 23.301], [5.381, 3.329, 23.301], [4.841, 0.526, 23.301], [2.683, 2.394, 23.301], [0.525, 4.263, 23.301], [3.75, 3.645, 25.468], [-1.106, 4.579, 25.468], [-3.264, 6.448, 25.468], [5.908, 1.776, 25.468], [1.592, 5.514, 25.468], [3.21, 0.841, 25.468], [1.052, 2.71, 25.468], [3.222, 5.197, 27.634], [-1.634, 6.132, 27.634], [-0.015, 1.459, 27.634], [5.38, 3.328, 27.634], [4.84, 0.525, 27.634], [2.682, 2.394, 27.634], [0.524, 4.263, 27.634], [-2.722, 4.891, 28.769], [-0.024, 5.825, 28.769], [1.594, 1.153, 28.769], [-0.564, 3.022, 28.769], [6.45, 0.218, 28.769], [4.292, 2.087, 28.769], [2.134, 3.956, 28.769], [3.744, 3.65, 29.904], [-1.112, 4.584, 29.904], [-3.27, 6.453, 29.904], [5.902, 1.781, 29.904], [1.586, 5.518, 29.904], [3.204, 0.846, 29.904], [1.046, 2.715, 29.904], [3.21, 5.202, 32.065], [-1.645, 6.137, 32.065], [-0.027, 1.464, 32.065], [5.368, 3.333, 32.065], [4.829, 0.53, 32.065], [2.671, 2.399, 32.065], [0.513, 4.268, 32.065]]}}], "notes_on_the_results": {"notes": ["the search could add or remove atoms at the chemical potentials given, as if from a reservoir, and the interface energy includes what that gained; had the two crystals been their only source, with pure elements left over, the same cells would give 2.57 J/m², or less if those elements reacted in turn"]}, "run_times": ["structure search with the learned potential PET-MAD, 2 runs (121 to 321 atoms): 1,122 to 2,149 s each on 16 vCPUs (AMD EPYC).", "r²SCAN relaxation in our DFT code, 2 runs (121 to 321 atoms): 350 to 910 s each on 16 vCPUs (Intel Xeon).", "r²SCAN single point in our DFT code, 2 runs (121 to 321 atoms): 667 to 2,694 s each on 16 vCPUs (Intel Xeon)."]}